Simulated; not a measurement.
{"formula": "Na(H3PO4)(HSO4)", "space_group": "P2_1", "property": "spin–orbit splittings at the band edges", "method": {"name": "r²SCAN with spin–orbit coupling", "program": "dft", "known_error": "In our tests on 11 semiconductors with no atom heavier than tellurium, r²SCAN's split-off energies were typically 5% under the measured ones (in Carrier and Wei, arXiv:cond-mat/0403409), while its gaps are usually too narrow, and its spin splittings have had only one test against measurement (Sakano et al., arXiv:1205.3005)."}, "notes": ["The bands, and so the gap, were made self-consistent with spin–orbit coupling, with no atom moved.", "Coordinates of k are in the reciprocal axes of the conventional cell.", "The remaining notes are on the crystal's structure and ground state.", "The gap in r²SCAN+rVV10 is typically 20 to 30% too narrow, by our tests."], "values": {"r²SCAN_gap_without_the_coupling_eV": 6.63, "r²SCAN_gap_with_the_coupling_eV": 6.63, "valence_top_at": "zone-boundary point k = (0, 0, 0.5)", "conduction_bottom_at": "Γ", "valence_spin_splitting_meV": 0, "valence_spin_splitting_coefficient_α_eV_Å": "under 0.05", "conduction_spin_splitting_meV": 0, "conduction_spin_splitting_coefficient_α_eV_Å": "under 0.05"}, "structure": {"cell": {"a": 5.416, "b": 6.71, "c": 8.483, "beta": 96.43}, "sites": [["Na", "2a", 0.0133, 0, 0.4461], ["H", "2a", 0.0884, 0.6398, 0.927], ["H", "2a", 0.1552, 0.5504, 0.2476], ["H", "2a", 0.4325, 0.0427, 0.868], ["H", "2a", 0.4556, 0.516, 0.7761], ["P", "2a", 0.1235, 0.251, 0.8803], ["S", "2a", 0.4588, 0.2676, 0.3613], ["O", "2a", 0.0105, 0.6374, 0.2664], ["O", "2a", 0.0466, 0.7643, 0.9853], ["O", "2a", 0.1799, 0.4596, 0.8286], ["O", "2a", 0.2862, 0.2766, 0.4802], ["O", "2a", 0.2798, 0.7684, 0.5791], ["O", "2a", 0.3622, 0.1361, 0.9429], ["O", "2a", 0.3999, 0.0609, 0.2801], ["O", "2a", 0.3999, 0.4234, 0.2396]], "relaxed_in": "r²SCAN+rVV10", "starting_structure": "a calculated one from the Materials Project"}, "ground_state": {"method": "r²SCAN+rVV10", "program": "dft", "energy_above_hull_meV_per_atom": 0, "magnetic_order": "none"}, "notes_on_the_results": {"notes": ["Without the coupling, neither edge is a threefold level that lies clear of the other bands, so no split-off energy is given.", "Spins at the valence edge: the band's two branches lie within 1 meV of each other. Near the zone-boundary point k = (0, 0, 0.5) they have no splitting that is linear in k, or one with a coefficient under 0.05 eV Å. The fit gives about 0.008, which is too small to be resolved here.", "Spins at the conduction edge: the band's two branches lie within 1 meV of each other. Near Γ they have no splitting that is linear in k, or one with a coefficient under 0.05 eV Å."]}, "run_times": {"this_property": ["r²SCAN single point (30 atoms, 36 k-points): 22 s on 4 vCPUs (AMD EPYC).", "r²SCAN single point (30 atoms, 126 k-points): 18 s on 16 vCPUs (AMD EPYC).", "r²SCAN single point with band energies, 2 runs (30 atoms, 36 k-points): 14 s (bands at 21 k-points) and 25 s (bands at 95 k-points) on 16 vCPUs (AMD EPYC).", "r²SCAN+SOC single point with band energies (30 atoms, 36 k-points, with a search for the band edges over many further k-points): 91 s on 16 vCPUs (AMD EPYC).", "Together these used 41 vCPU-minutes."]}}